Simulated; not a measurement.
{"formula": "Ta", "space_group": "Im-3m", "property": "sound speeds, the Debye temperature, and rough estimates of the thermal conductivity", "method": {"name": "Christoffel's equation for sound, starting from the crystal as relaxed in rev-vdW-DF2", "program": "VASP 6.6.1", "run_in": "rev-vdW-DF2", "by_quantity": ["Debye temperature, longitudinal speed of sound, transverse speed of sound: rev-vdW-DF2, from the elastic constants"], "in_general": "The elastic constants, from strained cells in the ground state's own method, give the speeds and the Debye temperature. Cahill's model gives the conductivity of a glass, and Slack's formula a rough one for the crystal, with no scattering calculated and the anharmonicity guessed from Poisson's ratio. In our test on 51 measured crystals, with r²SCAN's elastic constants, Slack's was typically off by a factor of 2.6, either way. The ground state's own program gives the stresses. Our own scripts fit the elastic constants to them, and apply the published formulas."}, "structure": {"cell": {"a": 3.297}, "sites": [["Ta", "2a", 0, 0, 0]], "relaxed_in": "rev-vdW-DF2", "starting_structure": "a measured one from the Crystallography Open Database"}, "values": {"longitudinal_sound_speed_of_a_polycrystal_in_km/s": 4.15, "shear_sound_speed_of_a_polycrystal_in_km/s": 1.97, "Debye_mean_of_the_sound_speeds_in_km/s": 2.21, "highest_sound_speed_in_any_direction_in_km/s": 4.22, "lowest_sound_speed_in_any_direction_in_km/s": 1.81, "acoustic_impedance_of_a_polycrystal_in_MRayl": 69.6, "Debye_temperature_from_the_elastic_constants_in_K": 251, "least_lattice_thermal_conductivity_at_300_K_by_Cahill's_model_in_W/(m_K)": 0.62, "lattice_thermal_conductivity_at_300_K_by_Slack's_formula_in_W/(m_K)": null}, "notes_on_the_results": {"notes": ["Sound, from the elastic constants by VASP's rev-vdW-DF2: in a polycrystal 4.15 km/s lengthwise and 1.97 in shear, from a bulk modulus of 203 GPa, a shear modulus of 64.8 GPa and a density of 16.77 g/cm³. Its acoustic impedance is 69.6 MRayl.", "The three waves' speeds in km/s are 4.06, 2.08 and 2.08 along a. Over all directions they range from 1.81 to 4.22.", "Debye temperature: 251 K, from a mean speed of 2.21 km/s, which is over the single crystal's directions and weights the slowest waves most.", "Cahill's model gives 0.62 W/(m K) at 300 K for the conductivity that its lattice would have as a glass, which is roughly the least that it could have.", "In rev-vdW-DF2 it is a metal, whose electrons carry and scatter heat, so Slack's estimate is left out."]}, "run_times": {"this_calculation": ["The learned potential PET-OMat, finite-difference Hessian to precondition DFT's relaxation, 2 runs (1 atom): 1 s each on 4 vCPUs (AMD EPYC).", "VASP, rev-vdW-DF2 relaxation in a fixed cell for the elastic constants, 2 runs (1 atom, 29×29×29 k-mesh, 1 step): 77 to 83 s each on 16 vCPUs (AMD EPYC).", "Together these used 43 vCPU-minutes."]}}